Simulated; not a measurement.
{"formula": "BaSrMgAs2", "space_group": "Cmc2_1", "property": "spin–orbit splittings at the band edges", "method": {"name": "r²SCAN with spin–orbit coupling", "program": "dft", "known_error": "In our tests on 11 semiconductors with no atom heavier than tellurium, r²SCAN's split-off energies were typically 5% under the measured ones (in Carrier and Wei, arXiv:cond-mat/0403409), while its gaps are usually too narrow, and its spin splittings have had only one test against measurement (Sakano et al., arXiv:1205.3005)."}, "notes": ["The bands, and so the gap, were made self-consistent with spin–orbit coupling, with no atom moved.", "Coordinates of k are in the reciprocal axes of the conventional cell.", "The remaining notes are on the crystal's structure and ground state.", "The gap in r²SCAN+rVV10 is typically 20 to 30% too narrow, by our tests."], "caution": "The crystal's structure or ground state is in some doubt; see the notes after the results.", "structure": {"cell": {"a": 4.466, "b": 16.452, "c": 8.246}, "sites": [["Ba", "4a", 0, 0.0503, 0], ["Sr", "4a", 0, 0.2022, 0.3407], ["Mg", "4a", 0, 0.4037, 0.1393], ["As", "4a", 0, 0.1781, 0.7082], ["As", "4a", 0, 0.4428, 0.8085]], "relaxed_in": "r²SCAN+rVV10", "starting_structure": "a calculated one from the Open Quantum Materials Database"}, "values": {"r²SCAN_gap_without_the_coupling_eV": 1.42, "r²SCAN_gap_with_the_coupling_eV": 1.38, "valence_top_at": "Γ", "conduction_bottom_at": "zone-boundary point k = (0, 1, 0)", "valence_split_off_energy_eV": 0.17, "valence_spin_splitting_meV": 0, "valence_spin_splitting_coefficient_α_eV_Å": 0.21, "conduction_spin_splitting_meV": 0, "conduction_spin_splitting_coefficient_α_eV_Å": 0.06}, "ground_state": {"method": "r²SCAN+rVV10", "program": "dft", "energy_above_hull_meV_per_atom": 50, "magnetic_order": "none"}, "notes_on_the_results": {"notes": ["Without the coupling, the valence edge at Γ has three levels within 237 meV. With it, the second pair of levels there lies 158 meV lower than the first, and the third 315 meV lower. That fits one threefold level which the crystal field has split, with a split-off energy of 166 meV, though the levels' orbitals weren't examined.", "Without the coupling, the conduction edge isn't a threefold level that lies clear of the other bands, so it gets no split-off energy.", "Spins at the valence edge: the band's two branches lie within 1 meV of each other. Near Γ they part by 2αk, with a linear coefficient α of 0.21 eV Å along [1 0 0] and next to nothing across it. The spins keep mostly to one axis, along [0 1 0]. Their component along it makes up 100% of their squared length, with each direction of k weighted by its splitting squared. Rashba's pattern makes up 46% of the spins' squared length, with the same weights.", "Spins at the conduction edge: the band's two branches lie within 1 meV of each other. Near the zone-boundary point k = (0, 1, 0) they part by 2αk, with a linear coefficient α of 0.06 eV Å along [1 0 0], under 0.05 along [0 1 0], and next to nothing at right angles to both. The spins circle round the point at right angles to k, in Rashba's pattern. Their component along any one axis makes up at most 78% of their squared length, with each direction of k weighted by its splitting squared. Rashba's pattern makes up 91% of the spins' squared length, with the same weights.", "The remaining notes are on the crystal's structure and ground state.", "The crystal lies 50 meV per atom above another structure of this formula, one built by analogy with a form of BaCaMgAs₂, in space group Cmc2_1 too but with its atoms arranged differently."]}, "run_times": {"this_property": ["r²SCAN single point, 2 runs (10 atoms): 9 s (45 k-points) and 19 s (144 k-points) on 4 vCPUs (AMD EPYC).", "r²SCAN single point with band energies, 3 runs (10 atoms, 45 k-points): from 9 s (bands at 8 k-points) to 22 s (bands at 62 k-points) on 4 vCPUs (AMD EPYC), summing to 46 s.", "r²SCAN+SOC single point with band energies (10 atoms, 45 k-points, with a search for the band edges over many further k-points): 40 s on 16 vCPUs (AMD EPYC).", "Together these used 16 vCPU-minutes."]}}